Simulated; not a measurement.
{"formula": "K2TaF7", "space_group": "Pnma", "property": "orbital make-up of the electronic states", "method": {"name": "r²SCAN, with Löwdin's projections of the states", "program": "our DFT code", "known_error": "In our tests on 61 crystals, our DFT code and VASP agreed within 0.05 eV on a centre and 1 point on a share nine times in ten, but another choice of orbitals often changes a share by 10 to 60% of itself, and typically moves a centre by 0.1 eV, or by 0.3 for an early metal's d and 0.7 for a metal's p."}, "notes": ["Our DFT code projects the states on free atoms' orbitals, made orthogonal by Löwdin's method, and our own script averages over energy, so counts and shares are approximate.", "A shell's centre is the mean energy of the middle 80% of its filled states, over all its element's atoms, and its marks are the means around their 10% and 90% points. Its count includes its share of the bonds, so a formally empty shell has one too.", "What a shell has below the lowest energy that is counted, as in the 2s bands of N, O and F, is left out, so its count can be short.", "Energies are from the valence-band top, and states are counted down to −12 eV, or −17 for K 3p. A shell may have gaps between its marks, so its centre is a mean and needn't be a level. Weight in a distant band can pull a mark far out, and the centre too.", "The shares of the highest filled and the lowest empty state are means over any states that are degenerate with them. Those within 0.3 eV can differ, since a flatter band nearby can outweigh that state.", "The rest of the states lies in shells that aren't named, such as most elements' outer s, or in no orbital, as between the atoms. Most metals' empty p shells aren't projected on, so their neighbours' counts and shares take in part of that weight.", "These states are calculated without spin–orbit coupling, which would split Ta 5d.", "The remaining notes are on the crystal's structure and ground state.", "A real form can lie above another if it is made at high pressure or temperature. DFT can also misrank two forms, as r²SCAN puts rutile above anatase, and hcp Co above bcc.", "The gap of a halide in r²SCAN is typically 25 to 35% too narrow, by our tests."], "caution": "The crystal's structure or ground state is in some doubt; see the notes after the results.", "values": {"filled_shells": {"K 3p": {"electrons_per_atom": 6.0, "centre_eV": -9.08, "lower_mark_eV": -9.2, "upper_mark_eV": -9.0}, "Ta 5d": {"electrons_per_atom": 2.0, "centre_eV": -3.27, "lower_mark_eV": -3.6, "upper_mark_eV": -3.0}, "F 2p": {"electrons_per_atom": 5.6, "centre_eV": -1.58, "lower_mark_eV": -3.3, "upper_mark_eV": -0.2}}, "shares_within_0.3_eV_of_the_valence_band_top_percent": {"F 2p": 99, "the rest": 1}, "shares_within_0.3_eV_of_the_conduction_band_bottom_percent": {"Ta 5d": 74, "F 2p": 21, "the rest": 6}, "shares_of_the_highest_filled_state_percent": {"F 2p": 100}, "shares_of_the_lowest_empty_state_percent": {"Ta 5d": 72, "F 2p": 20, "the rest": 8}}, "structure": {"cell": {"a": 9.538, "b": 5.79, "c": 11.602}, "sites": [["K", "4c", 0.0752, 0.25, 0.1519], ["K", "4c", 0.1286, 0.25, 0.5332], ["Ta", "4c", 0.2627, 0.25, 0.8535], ["F", "4c", 0.3334, 0.25, 0.0149], ["F", "8d", 0.0807, 0.5306, 0.3474], ["F", "8d", 0.1361, 0.0303, 0.9283], ["F", "8d", 0.2147, 0.0446, 0.7265]], "relaxed_in": "r²SCAN", "starting_structure": "a measured one from the Crystallography Open Database"}, "ground_state": {"method": "r²SCAN", "program": "our DFT code", "energy_above_hull_meV_per_atom": 12, "magnetic_order": "none"}, "notes_on_the_results": {"notes": ["The highest energy at which K 3p holds most of the states is −8.97 eV, and the next band begins 5.30 eV above that.", "The remaining notes are on the crystal's structure and ground state.", "Its volume ends 7% smaller than in the measured structure from which it began, which is beyond the usual error.", "The crystal lies 12 meV per atom above another structure of this formula, a measured one (COD 1530889) in space group P2_1/c."]}, "run_times": {"this_property": ["Our DFT code, r²SCAN single point with density of states (40 atoms, 45 k-points, 300-point k-mesh for the density of states): 63 s on 16 vCPUs (AMD EPYC)."]}}